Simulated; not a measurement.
{"formula": "InCrCl4", "space_group": "C2/c", "property": "magnetic ground state among collinear orders", "method": {"name": "r²SCAN+U+rVV10 (U = 1 eV on Cr)", "program": "dft", "known_error": "On oxides and halides with a U in our tests, it told rightly whether a magnet has a net moment or is an antiferromagnet in 158 of 184, missed measured ordered moments by 0.3 μB on average, and gave an order to 10 of 11 that really have none. Its competing phases and elements may have used any of our builds. Put on one zero, their energies agreed within 0.13 meV per atom in nine of ten, but about one magnetic run in fifty ended in another state."}, "notes": ["The moments are spins alone, and a site's is that within a sphere whose radius is about 0.4 of its atom's shortest bond.", "In our tests on five chlorides and bromides, the gap in r²SCAN with a U was up to 1.5 eV too narrow."], "caution": "Some of these results are doubtful; see the notes after them.", "values": {"magnetic_order": "ferromagnetic", "kind_of_order_is_decided_in_this_method": false, "net_moment_μB_per_formula_unit": 3.0, "magnetisation_T": 0.22, "site_moments_μB": {"Cr": 2.71}, "list_of_orders": [{"order": "spins opposed in none of the Cr–Cr pairs at 3.50 Å and half at 6.23 Å", "energy_meV_per_magnetic_atom": 0.0}, {"order": "parallel spins", "energy_meV_per_magnetic_atom": 0}, {"order": "spins opposed in none of the Cr–Cr pairs at 3.50 Å and all at 6.23 Å", "energy_meV_per_magnetic_atom": 0.2}, {"order": "spins opposed in 1/4 of the Cr–Cr pairs at 3.50 Å and half at 6.23 Å", "energy_meV_per_magnetic_atom": 2.6}, {"order": "spins opposed in all of the Cr–Cr pairs at 3.50 Å and none at 6.23 Å", "energy_meV_per_magnetic_atom": 10.0}]}, "structure": {"cell": {"a": 9.118, "b": 12.738, "c": 5.936, "beta": 114.53}, "sites": [["In", "4e", 0, 0.1521, 0.25], ["Cr", "4e", 0, 0.5727, 0.25], ["Cl", "8f", 0.1634, 0.4415, 0.177], ["Cl", "8f", 0.1547, 0.2965, 0.6862]], "relaxed_in": "r²SCAN+U+rVV10 (U = 1 eV on Cr)", "starting_structure": "a calculated one from the Alexandria database"}, "ground_state": {"method": "r²SCAN+U+rVV10", "program": "dft", "energy_above_hull_meV_per_atom": 61}, "notes_on_the_results": {"notes": ["By their coarse meshes of k-points, the list's energies can be several meV off.", "The crystal's relaxation moved far from the starting structure.", "The magnetic order is undecided, since the lowest states are too close to rank with confidence. One of them has opposed spins and no net moment, and the values are for another.", "This is the lowest state found from 16 collinear starts. The list's distances and energies, per Cr, are from rougher runs with fewer k-points, on the structure relaxed from parallel spins. With the full k-points, and relaxed only where that promised a gain, the best other state lies within 0.1 meV per Cr of it. The gap depends on the order: in r²SCAN+U+rVV10 and on the same k-points, another state, with opposed spins and no net moment, has a gap that is 0.13 eV wider. In the rougher runs, an opposed order at +0.2 meV per Cr has a gap in r²SCAN+U+rVV10 that is 0.22 eV wider than parallel spins'. The list leaves out further states, from +5.0 up."]}}